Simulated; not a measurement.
{"formula": "Am2O3", "space_group": "P-3m1", "property": "relaxed structure and formation energy", "method": {"name": "r²SCAN", "program": "dft", "known_error": "On compounds of Pa to Cm in our tests, with or without rVV10, it missed over 50 measured formation enthalpies by 0.07 to 0.08 eV per atom and 147 volumes by 2.2% on average."}, "notes": ["DFT took every step of the relaxation. No distortion of lower symmetry was looked for, except any that an order of spins or orbitals brings, so the crystal may be unstable against one.", "The values with spin–orbit coupling rest on a further run, with no atom moved and the spins started along c. All the others leave it out. With Pa to Cm we haven't tested the coupling's effect on the formation energy against measurement, and it can differ much between functionals and between programs.", "The hull is built from a list of measured and predicted phases of these elements, in the same method. Most of those were relaxed by a learned potential and then loosely by DFT, which in a few left the potential's cell as it was.", "In our tests the cohesive energies of Th to Cm missed by up to 1 eV per atom.", "The density takes Am's mass number as 243.", "A label such as O1 counts that element's sites, in the structure's order.", "Nearly all the compounds of Am from which the hull is built are copies of like elements' compounds, so a missing competing phase is likelier than usual.", "A partly filled 5f shell has several states in r²SCAN, and a calculation can end in one that is up to 0.1 eV per atom above the lowest, with another gap and another ranking of the magnetic orders. In our tests against measurement, r²SCAN bound trivalent americium too weakly, by about 0.8 eV for each Am atom, and tetravalent by 0.4. So it can make americium divalent where it really isn't.", "The moments on americium are the spins alone, without the orbital moment. In trivalent americium, the usual kind, the orbital moment cancels the spin, so americium may really have no moment.", "Americium has no stable isotope, so this crystal is radioactive.", "Its gap is called direct or indirect in the zone of the magnetic cell, which is twice as large as the crystal's primitive cell and folds its bands. r²SCAN puts the filled 5f levels of americium too high and the empty ones too low, so the real gap may be much wider than r²SCAN's, as it was by 1.5 to 2 eV in our tests of three dioxides.", "r²SCAN can choose the wrong magnetic order, or give one to a crystal that really has none."], "structure": {"cell": {"a": 3.828, "c": 5.821}, "sites": [["Am", "2d", "1/3", "2/3", 0.2408], ["O", "1a", 0, 0, 0], ["O", "2d", "1/3", "2/3", 0.6487]], "relaxed_in": "r²SCAN", "before_relaxation": {"source": "a guess, made by putting other elements into another crystal's structure, with its cell estimated from like compounds, by learned potentials and a fit to DFT's volumes", "space_group": "C2/m", "cell": {"a": 14.289, "b": 3.645, "c": 8.875, "beta": 99.86}, "sites": [["Am", "4i", 0.1369, 0, 0.4916], ["Am", "4i", 0.1868, 0, 0.1365], ["Am", "4i", 0.4692, 0, 0.1853], ["O", "2a", 0, 0, 0], ["O", "4i", 0.0284, 0, 0.6576], ["O", "4i", 0.2943, 0, 0.3734], ["O", "4i", 0.3237, 0, 0.0285], ["O", "4i", 0.3709, 0, 0.7125]]}}, "values": {"formation_energy_eV_per_atom": -3.189, "energy_above_hull_meV_per_atom": 26, "cohesive_energy_eV_per_atom": 5.81, "band_gap_eV": 0.05, "gap_is_direct": true, "least_direct_gap_eV": 0.05, "density_g_per_cm3": 12.01, "volume_Å3_per_atom": 14.77, "magnetic_order": "antiferromagnetic", "kind_of_order_is_decided_in_this_method": true, "net_moment_μB_per_formula_unit": 0.0, "formation_energy_with_spin_orbit_eV_per_atom": -3.258, "band_gap_with_spin_orbit_eV": 0.0, "dimensions_of_bonding": 3, "is_polar": false, "nearest_neighbours_Å": {"Am–O": 2.3}, "neighbours": {"Am": "7 O (3 at 2.30, 1 at 2.37 and 3 at 2.62 Å)", "O1": "6 Am at 2.62 Å", "O2": "4 Am (3 at 2.30 and 1 at 2.37 Å)"}, "shortest_distances_of_other_pairs_Å": {"Am–Am": 3.57}, "lowest_mixture_of_other_formulas": [{"formula": "Am3O4", "space_group": "Pnma", "share_of_atoms": 0.525, "formation_energy_eV_per_atom": -3.081, "structure_is_by_analogy": true}, {"formula": "Am7O12", "space_group": "R-3", "share_of_atoms": 0.475, "formation_energy_eV_per_atom": -3.207, "structure_is_by_analogy": true}], "energy_above_that_mixture_meV_per_atom": -49}, "measured": ["Measured: density 11.77 g/cm³ (α, hexagonal).", "Measured: density 11.77 g/cm³ (hexagonal, 298 K).", "Measured: density 11.68 g/cm³ (β, hexagonal).", "Measured on Am2O3 (phase not stated): formation enthalpy -1692 kJ/mol, or -3.507 eV/atom.", "Measured on AmO1.5 (alloy, hexagonal, P-3m1): formation enthalpy -845 kJ/mol, or -3.5 eV/atom (298 K, solution microcalorimetry).", "Measured on AmO1.5 (alloy, hexagonal, P-3m1): formation enthalpy -845 kJ/mol (298 K, solution microcalorimetry).", "Measured on Am2O3 (Ia-3): volume 16.77 Å³/atom (diffraction)."], "notes_on_the_results": {"notes": ["The crystal's relaxation began in space group C2/m with 15 atoms in the primitive cell, and ended within 0.03 Å of the higher symmetry of space group P-3m1.", "Through its 7 O, Am shares edges with 12 Am, and corners with 3 Am.", "The formation energy is relative to distorted double hcp Am (antiferromagnetic in r²SCAN, unlike the real metal) and O₂ molecules.", "The crystal lies 26 meV per atom above another structure of this formula, a measured one (COD 4124688) in space group Ia-3. That structure has a formation energy of −3.215 eV per atom and 16.5 Å³ per atom, and is listed with 40 atoms in its primitive cell. On its own mesh of k-points, that structure's gap is zero in r²SCAN (a full calculation may find another magnetic order, and a gap that differs by about 1 eV).", "The relaxed crystal is itself among the listed phases, one built by analogy with a form of Nd₂O₃.", "With spin–orbit coupling any gap is at most 0.03 eV."]}, "run_times": {"relaxation_and_ground_state": ["r²SCAN single point (15 atoms, 60 k-points, spin-polarised): 93 s on 4 vCPUs (Intel Xeon).", "r²SCAN single point, 57 runs (spin-polarised): from 12 s (15 atoms, 120 k-points, light settings) to 91 s (30 atoms, 81 k-points, light settings) on 16 vCPUs, summing to 29 min.", "r²SCAN relaxation, 8 runs (spin-polarised): from 39 s (15 atoms, 96 k-points, 2 steps) to 88 min (60 atoms, 60 k-points, 21 steps) on 16 vCPUs, summing to 2.6 h.", "r²SCAN single point with band energies, 3 runs (10 atoms, spin-polarised): from 12 s (192 k-points, bands at 11 k-points) to 33 s (648 k-points, bands at 422 k-points) on 16 vCPUs, summing to 73 s.", "r²SCAN+SOC single point with band energies (10 atoms, 192 k-points, bands at 11 k-points): 67 s on 16 vCPUs (AMD EPYC).", "Together these used 51 vCPU-hours."]}}